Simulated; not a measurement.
{"formula": "KCo2Cl6", "space_group": "C2/c", "property": "magnetic ground state among collinear orders", "method": {"name": "r²SCAN+U+rVV10 (U = 2.3 eV on Co)", "program": "dft", "known_error": "On oxides and halides with a U in our tests, it told rightly whether a magnet has a net moment or is an antiferromagnet in 158 of 184, missed measured ordered moments by 0.3 μB on average, and gave an order to 10 of 11 that really have none. Its competing phases and elements may have used any of our builds. Put on one zero, their energies agreed within 0.13 meV per atom in nine of ten, but about one magnetic run in fifty ended in another state."}, "notes": ["The moments are spins alone, and a site's is that within a sphere whose radius is about 0.4 of its atom's shortest bond.", "A label such as Cl1 counts that element's sites, in the structure's order.", "In our tests on five chlorides and bromides, the gap in r²SCAN with a U was up to 1.5 eV too narrow."], "caution": "Some of these results are doubtful; see the notes after them.", "structure": {"cell": {"a": 12.471, "b": 13.424, "c": 6.103, "beta": 96.48}, "sites": [["K", "4e", 0, 0.1192, 0.25], ["Co", "8f", 0.1896, 0.4233, 0.2384], ["Cl", "8f", 0.1322, 0.0818, 0.7224], ["Cl", "8f", 0.125, 0.2926, 0.0542], ["Cl", "8f", 0.1271, 0.4322, 0.5721]], "relaxed_in": "r²SCAN+U+rVV10 (U = 2.3 eV on Co)", "starting_structure": "a calculated one from the Alexandria database"}, "values": {"magnetic_order": "antiferromagnetic", "kind_of_order_is_decided_in_this_method": true, "net_moment_μB_per_formula_unit": 0.0, "site_moments_μB": {"Co": [2.65, -2.65], "Cl1": [0.1, -0.1], "Cl2": [0.2, -0.2]}, "list_of_orders": [{"order": "the ground state's order (spins opposed in all of the Co–Co pairs at 3.73 Å, none at 4.83 Å and half at 5.68 Å)", "energy_meV_per_magnetic_atom": -13.0}, {"order": "spins opposed in all of the Co–Co pairs at 3.73 Å, all at 4.83 Å and none at 5.68 Å", "energy_meV_per_magnetic_atom": -12.0}, {"order": "spins opposed in half of the Co–Co pairs at 3.73 Å, none at 4.83 Å and 3/4 at 5.68 Å", "energy_meV_per_magnetic_atom": -9.1}, {"order": "spins opposed in none of the Co–Co pairs at 3.73 Å, all at 4.83 Å and half at 5.68 Å", "energy_meV_per_magnetic_atom": -2.9}, {"order": "parallel spins", "energy_meV_per_magnetic_atom": 0}]}, "ground_state": {"method": "r²SCAN+U+rVV10", "program": "dft", "energy_above_hull_meV_per_atom": 146}, "notes_on_the_results": {"notes": ["By their coarse meshes of k-points, the list's energies can be several meV off.", "The crystal's relaxation moved far from the starting structure.", "Spins are opposed in all of the Co–Co pairs at 3.68 Å and in none at 4.75 Å. The spins form (010) layers 2.1 to 4.7 Å apart, two up and two down.", "This is the lowest state found from 16 collinear starts. The list's distances and energies, per Co, are from rougher runs with fewer k-points, on the structure relaxed from parallel spins. With the two compared states relaxed and with the full k-points, this state lies 17.2 meV per Co below parallel spins. The list leaves out further states, from +0.1 up.", "The electrons with a U may settle in several states, and this is the lowest that a search found in this cell."]}}